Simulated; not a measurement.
{"material": "amorphous SiO₂/largely crystalline HfO₂ with an oxide layer of 75% Ac and 25% Y", "family": "dipole layers between amorphous silica and largely crystalline hafnia", "design": {"dopant": "Y", "codopant": "Ac", "share": 75}, "added_cations_1e14_per_cm2": {"Ac": 5.44, "Y": 1.81}, "method": "Learned potentials made this structure. NEP89 quenched the two films, and PET-MAD relaxed them, and then, with every mass set to 25 u, melted the middle of the stack at 5000 K, held it at 3200 K for 4.5 ps, cooled it to 1400 K in 9 ps and then to 100 K, and relaxed it. r²SCAN at 500 eV (PAW, Γ point, dipole correction) then relaxed it for up to 12 steps, towards 0.12 eV/Å. Atoms tagged 0 stayed where the potentials put them, and those tagged 2 moved as one body. The undoped stacks' and crystalline oxides' values were calculated beforehand in the DFT code, with the same PAW files. A threshold shift is the vacuum step of a blank, which is the same stack with a layer of HfO₂, less this stack's.", "check_against_measurements": "This method missed its check: for six elements, differences between mean shifts were 0.32 V off, where 0.25 was allowed and predicting no change gives 0.44. That supports a large change's direction, and not its size. The other quantities are unchecked. No measured shift was compared for Ac. Measured with Y alone, in other stacks: −0.14 V for 0.1 nm of its oxide, and −0.22 V for 0.7 nm (Zheng et al., IEEE Transactions on Electron Devices, 2022).", "limits": "There is no silicon channel, gate metal or fixed charge, and the layer was put at the interface by hand. The potentials have no explicit long-range electrostatics. PET-MAD's energies favour large dipoles more than r²SCAN's do, so it probably exaggerates differences between layers. The slab's free faces can set its gap. The melt's height is fixed by an assumed volume for each oxide, which the added thickness mostly repeats.", "note": "This is one small glass. Its step scatters from glass to glass by 0.6 to 1.2 V, depending on the layer, so only the mean of many is a prediction. A state's shares are as the DFT code divides it among the atoms, and another division would give other shares.", "zero_of_the_shifts": "The blank only adds HfO₂ to HfO₂, which should shift nothing, yet its vacuum step lies 0.26 ± 0.05 V from that of the stack with no layer, for an unknown cause. So the zero of these shifts is unsure by about that much, and those from the blank were mostly more negative than the measured ones.", "threshold_shift_of_all_cells_V": {"mean": -0.555, "standard_error": 0.07, "cells": 128, "mean_from_the_stack_with_no_layer": -0.291}, "r2SCAN": {"vacuum_step_hafnia_less_silica_eV": -0.078, "slab_gap_eV": 3.992, "highest_filled_state_shares": {"Si": 0.0, "O": 0.94, "Hf": 0.06, "Ac": 0.0, "Y": 0.0}, "lowest_empty_state_shares": {"Si": 0.26, "O": 0.68, "Hf": 0.01, "Ac": 0.04, "Y": 0.01}, "threshold_shift_V": -1.45, "largest_force_left_eV_per_angstrom": 0.064, "dopants": {"Ac": {"effective_coordination_number": 5.62, "oxygen_bond_angstrom": 2.527, "share_of_its_oxygens_on_Si": 0.3, "share_of_its_oxygens_on_Hf": 0.74}, "Y": {"effective_coordination_number": 5.3, "oxygen_bond_angstrom": 2.299, "share_of_its_oxygens_on_Si": 0.11, "share_of_its_oxygens_on_Hf": 0.78}}, "Si_O_Si_bridges": 44, "oxygens_on_one_Si": 8, "O_O_bonds": 0}, "structure_from_the_learned_potentials": {"cell_angstrom": [10.5, 10.5, 30.0], "elements": "Si O O O O O O O O O Si O Si O O Si Si Si O O O O Si O O O O O Si O O Si O O O Si Si O O O O O O O O Si O Si O O Si Si Si O Si Si Si Si O O Si O O Si O O O Si O O Si O O O Hf Hf Hf O O Hf Hf O O O O Hf O O O Hf O O Hf O O O Hf O O Hf Hf Hf O Hf O O O O Hf O Hf O O O Hf Hf O O O O Hf O Hf O Hf O O O O Hf O O O O O O O Hf O O O O Hf Hf O O Ac O Ac Y O O Ac O Y O O O O Ac Ac O O Ac", "tags": "10111111100010110000100100100100111111000100100010111111100011001100011121121111111122221112121212122121122122222111212221212212122211211121122211111111111111111111", "positions_angstrom": [[6.662, 4.042, 11.52], [1.604, 3.578, 8.751], [9.131, 1.614, 9.658], [0.538, 2.922, 11.069], [7.345, 5.421, 12.146], [8.119, 9.723, 10.004], [7.14, 0.336, 12.212], [6.018, 4.56, 10.127], [5.563, 9.329, 10.699], [5.848, 6.997, 9.114], [1.526, 3.075, 7.218], [8.261, 9.441, 5.487], [8.148, 1.635, 12.523], [1.726, 1.472, 7.153], [9.719, 6.699, 12.045], [0.381, 7.848, 12.03], [8.939, 3.014, 6.133], [4.393, 4.19, 7.16], [9.164, 0.213, 7.61], [5.529, 4.785, 6.102], [4.458, 1.122, 10.632], [5.599, 0.946, 6.316], [9.341, 0.075, 5.992], [3.516, 1.774, 13.096], [7.541, 5.536, 7.671], [2.897, 3.779, 6.554], [5.415, 3.211, 12.233], [0.413, 10.182, 5.73], [8.28, 0.438, 8.93], [0.196, 8.682, 13.399], [4.138, 5.215, 8.393], [7.196, 8.347, 6.119], [1.575, 5.298, 10.679], [7.494, 8.123, 11.994], [0.942, 0.534, 10.118], [10.319, 1.516, 10.74], [1.441, 9.562, 9.643], [4.545, 4.23, 15.272], [1.435, 9.415, 7.97], [3.192, 10.084, 6.082], [8.231, 4.339, 5.43], [9.65, 1.099, 12.163], [5.116, 2.912, 7.856], [6.744, 0.899, 8.645], [8.3, 6.669, 9.92], [7.1, 5.345, 6.112], [7.702, 2.66, 7.157], [7.386, 6.855, 8.615], [2.963, 9.436, 10.243], [7.171, 6.848, 5.431], [1.698, 3.742, 10.313], [4.97, 5.737, 9.672], [4.117, 2.311, 11.689], [7.806, 2.903, 11.517], [4.401, 10.155, 9.928], [8.18, 6.701, 11.535], [7.075, 9.515, 11.244], [1.708, 10.411, 6.714], [7.702, 8.119, 7.649], [9.097, 1.572, 5.341], [4.159, 5.693, 15.901], [1.937, 7.255, 12.215], [4.488, 10.1, 8.311], [6.295, 1.896, 7.454], [0.506, 8.542, 10.531], [3.152, 3.278, 10.84], [5.653, 8.899, 6.137], [4.717, 10.113, 6.702], [10.487, 3.394, 6.644], [2.753, 4.946, 13.078], [2.655, 5.835, 11.767], [4.043, 6.162, 10.944], [4.751, 6.035, 24.658], [9.322, 7.112, 19.814], [2.779, 10.463, 17.25], [6.19, 9.538, 23.132], [0.216, 2.624, 18.531], [1.835, 9.443, 15.869], [9.679, 9.374, 17.42], [10.446, 8.798, 19.132], [2.432, 7.869, 20.497], [6.805, 2.452, 16.719], [1.544, 5.997, 21.037], [6.662, 6.166, 20.929], [2.31, 6.037, 24.607], [0.94, 2.537, 23.127], [10.002, 9.536, 24.658], [5.075, 0.788, 22.841], [4.21, 4.771, 19.745], [7.706, 0.822, 20.528], [8.952, 1.985, 19.385], [10.324, 7.787, 22.844], [5.098, 9.419, 19.339], [5.076, 7.786, 22.845], [6.992, 4.69, 18.663], [10.326, 4.288, 22.842], [5.907, 8.465, 15.837], [2.31, 2.537, 24.6], [3.707, 9.562, 20.902], [8.856, 4.285, 24.235], [6.193, 2.536, 23.137], [2.432, 4.119, 20.533], [10.002, 6.036, 24.658], [5.533, 6.106, 19.143], [1.013, 9.43, 21.007], [5.075, 4.285, 22.844], [2.351, 0.784, 22.645], [7.472, 7.144, 15.638], [0.941, 6.038, 23.132], [2.31, 9.54, 24.605], [3.603, 4.284, 24.233], [7.56, 2.539, 24.614], [7.603, 4.282, 22.651], [9.78, 4.57, 18.19], [0.908, 5.713, 17.541], [7.738, 7.979, 20.566], [7.603, 0.792, 22.652], [0.853, 2.727, 20.827], [7.602, 7.786, 22.65], [4.75, 9.536, 24.656], [3.604, 0.785, 24.23], [1.548, 1.173, 18.522], [6.19, 6.035, 23.134], [4.132, 7.522, 19.526], [3.604, 7.785, 24.234], [7.56, 9.54, 24.605], [6.423, 9.598, 21.016], [2.353, 4.288, 22.646], [1.744, 4.06, 18.556], [8.855, 7.786, 24.234], [10.004, 2.535, 24.656], [10.324, 0.786, 22.84], [3.467, 2.386, 20.61], [4.64, 9.258, 17.245], [4.751, 2.534, 24.659], [6.672, 0.451, 18.845], [3.452, 1.534, 16.129], [2.492, 0.617, 20.395], [7.56, 6.038, 24.607], [6.602, 7.951, 18.89], [1.192, 7.14, 18.789], [2.353, 7.786, 22.65], [0.94, 9.537, 23.13], [8.856, 0.786, 24.235], [10.122, 6.355, 16.153], [4.018, 0.593, 18.906], [2.882, 8.805, 13.992], [8.937, 9.672, 20.232], [7.917, 4.774, 16.457], [9.359, 8.304, 15.489], [7.404, 9.88, 15.789], [5.202, 5.964, 17.127], [2.409, 3.296, 14.722], [2.541, 5.503, 16.256], [8.284, 0.839, 17.198], [5.062, 9.602, 14.437], [2.049, 9.339, 18.895], [4.349, 7.076, 15.033], [7.876, 2.09, 14.018], [5.242, 2.673, 18.792], [5.675, 1.47, 14.779], [6.614, 2.503, 20.905], [9.998, 2.176, 16.767], [8.619, 4.53, 20.422]]}, "structure_after_r2SCAN": {"cell_angstrom": [10.5, 10.5, 30.0], "elements": "Si O O O O O O O O O Si O Si O O Si Si Si O O O O Si O O O O O Si O O Si O O O Si Si O O O O O O O O Si O Si O O Si Si Si O Si Si Si Si O O Si O O Si O O O Si O O Si O O O Hf Hf Hf O O Hf Hf O O O O Hf O O O Hf O O Hf O O O Hf O O Hf Hf Hf O Hf O O O O Hf O Hf O O O Hf Hf O O O O Hf O Hf O Hf O O O O Hf O O O O O O O Hf O O O O Hf Hf O O Ac O Ac Y O O Ac O Y O O O O Ac Ac O O Ac", "tags": "10111111100010110000100100100100111111000100100010111111100011001100011121121111111122221112121212122121122122222111212221212212122211211121122211111111111111111111", "positions_angstrom": [[6.717, 4.068, 11.48], [1.604, 3.578, 8.751], [9.162, 1.638, 9.589], [0.561, 2.98, 11.013], [7.391, 5.446, 12.122], [8.13, 9.719, 9.978], [7.241, 0.421, 12.141], [6.042, 4.588, 10.104], [5.581, 9.388, 10.713], [5.848, 6.997, 9.114], [1.526, 3.075, 7.218], [8.261, 9.441, 5.487], [8.3, 1.676, 12.448], [1.726, 1.472, 7.153], [9.75, 6.77, 12.037], [0.405, 7.934, 11.983], [8.939, 3.014, 6.133], [4.393, 4.19, 7.16], [9.164, 0.213, 7.61], [5.529, 4.785, 6.102], [4.493, 1.185, 10.577], [5.599, 0.946, 6.316], [9.341, 0.075, 5.992], [3.511, 1.786, 13.016], [7.541, 5.536, 7.671], [2.897, 3.779, 6.554], [5.473, 3.228, 12.189], [0.413, 10.182, 5.73], [8.28, 0.438, 8.93], [0.19, 8.947, 13.193], [4.138, 5.215, 8.393], [7.196, 8.347, 6.119], [1.608, 5.377, 10.622], [7.51, 8.164, 11.97], [1.02, 0.593, 10.027], [10.389, 1.566, 10.637], [1.471, 9.589, 9.623], [4.7, 4.758, 15.235], [1.435, 9.415, 7.97], [3.192, 10.084, 6.082], [8.231, 4.339, 5.43], [9.754, 1.079, 12.034], [5.116, 2.912, 7.856], [6.744, 0.899, 8.645], [8.316, 6.689, 9.909], [7.1, 5.345, 6.112], [7.702, 2.66, 7.157], [7.386, 6.855, 8.615], [2.989, 9.493, 10.268], [7.171, 6.848, 5.431], [1.74, 3.815, 10.304], [4.966, 5.75, 9.676], [4.127, 2.368, 11.658], [7.88, 2.948, 11.46], [4.432, 10.208, 9.924], [8.211, 6.75, 11.531], [7.105, 9.565, 11.25], [1.708, 10.411, 6.714], [7.702, 8.119, 7.649], [9.097, 1.572, 5.341], [4.255, 6.286, 15.516], [1.941, 7.342, 12.206], [4.488, 10.1, 8.311], [6.295, 1.896, 7.454], [0.527, 8.56, 10.446], [3.211, 3.339, 10.759], [5.653, 8.899, 6.137], [4.717, 10.113, 6.702], [10.487, 3.394, 6.644], [2.777, 4.961, 12.973], [2.659, 5.935, 11.748], [4.05, 6.243, 10.91], [5.065, 6.664, 24.222], [9.583, 7.736, 19.32], [3.075, 10.944, 16.9], [6.504, 10.168, 22.696], [0.52, 3.191, 18.15], [2.181, 10.308, 15.296], [9.999, 9.989, 16.996], [10.725, 9.416, 18.728], [2.728, 8.476, 20.076], [7.14, 2.968, 16.327], [1.882, 6.608, 20.621], [6.936, 6.778, 20.479], [2.624, 6.666, 24.171], [1.254, 3.167, 22.69], [10.316, 10.166, 24.222], [5.389, 1.417, 22.404], [4.461, 5.391, 19.206], [7.966, 1.411, 20.047], [9.244, 2.482, 18.862], [10.638, 8.417, 22.408], [5.386, 10.026, 18.945], [5.39, 8.416, 22.409], [7.168, 5.309, 18.093], [10.64, 4.917, 22.406], [6.028, 8.761, 15.499], [2.624, 3.167, 24.164], [3.989, 10.179, 20.52], [9.17, 4.915, 23.799], [6.507, 3.166, 22.7], [2.74, 4.74, 20.081], [10.316, 6.666, 24.222], [5.803, 6.727, 18.665], [1.308, 10.066, 20.572], [5.39, 4.915, 22.408], [2.665, 1.414, 22.208], [7.629, 7.526, 15.187], [1.255, 6.667, 22.696], [2.624, 10.17, 24.169], [3.917, 4.914, 23.796], [7.875, 3.169, 24.178], [7.918, 4.912, 22.215], [10.041, 5.096, 17.844], [1.099, 6.306, 17.202], [8.02, 8.578, 20.108], [7.917, 1.422, 22.215], [1.135, 3.357, 20.388], [7.916, 8.416, 22.214], [5.065, 10.166, 24.22], [3.918, 1.415, 23.794], [1.804, 1.699, 18.143], [6.504, 6.665, 22.698], [4.463, 8.135, 19.22], [3.919, 8.415, 23.797], [7.874, 10.17, 24.169], [6.713, 10.207, 20.589], [2.667, 4.918, 22.21], [2.043, 4.617, 18.096], [9.169, 8.416, 23.798], [10.318, 3.165, 24.219], [10.638, 1.416, 22.404], [3.759, 3.022, 20.21], [4.856, 9.829, 16.861], [5.065, 3.164, 24.222], [6.948, 1.024, 18.381], [3.901, 2.142, 16.075], [2.803, 1.245, 20.005], [7.875, 6.667, 24.171], [6.891, 8.56, 18.434], [1.455, 7.73, 18.416], [2.667, 8.416, 22.214], [1.254, 10.166, 22.694], [9.17, 1.416, 23.798], [10.292, 6.898, 15.831], [4.294, 1.174, 18.562], [3.09, 9.422, 13.424], [9.222, 10.272, 19.83], [8.296, 5.212, 15.972], [9.423, 8.792, 15.169], [7.547, 10.238, 15.562], [5.242, 6.938, 16.684], [2.475, 3.609, 14.873], [2.651, 6.144, 15.891], [8.619, 1.394, 16.684], [5.3, 9.931, 14.051], [2.356, 9.859, 18.456], [4.444, 7.513, 14.448], [8.209, 2.141, 13.947], [5.454, 3.251, 18.198], [5.843, 1.718, 14.598], [6.973, 3.139, 20.451], [10.467, 2.872, 16.266], [8.758, 5.035, 19.954]]}, "run_times": ["melt and quench of 2 cells with the learned potential PET-MAD, 64 runs (164 atoms): 2,298 to 8,428 s each on 4 vCPUs (AMD EPYC, Intel Xeon).", "r²SCAN relaxation, 128 runs (164 atoms): 363 to 3,059 s each on 16 vCPUs (AMD EPYC, Intel Xeon).", "HSE06 single point, 4 runs (164 atoms): 1,008 to 1,417 s each on 16 vCPUs (AMD EPYC, Intel Xeon)."]}